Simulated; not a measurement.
{"formula": "Ti2Nb4In3C3", "space_group": "C2/c", "property": "Bader charges", "method": {"name": "r²SCAN, with Bader's analysis of the density", "program": "our DFT code", "known_error": "In our tests on over 100 crystals, our DFT code's and VASP's mean charges of an element differed by 0.01 e in the median, and by about 0.3 e at most, in perchlorates, where our DFT code's match a calculation with all the electrons."}, "notes": ["A Bader charge is not an oxidation state: in a salt it's usually smaller, and in an alloy it also counts how the atoms share the space.", "Our own script averages the atoms' charges, and gives any maximum of the density on a bond between two like atoms of a non-metal or metalloid to those atoms.", "Electrons between the atoms, as in an electride, count as an atom's unless the density has a maximum there."], "values": {"mean_charges_e": {"Ti": 1.45, "Nb": 1.22, "In": -0.64, "C": -1.96}, "mean_basin_volumes_Å3": {"Ti": 10.2, "Nb": 14.5, "In": 23.8, "C": 12.1}}, "structure": {"cell": {"a": 9.447, "b": 5.457, "c": 14.769, "beta": 102.3}, "sites": [["Ti", "8f", 0.0554, 0.0826, 0.9186], ["Nb", "8f", 0.1106, 0.4146, 0.0822], ["Nb", "8f", 0.2235, 0.4172, 0.4177], ["In", "4e", 0, 0.5874, 0.25], ["In", "8f", 0.1649, 0.0816, 0.2503], ["C", "4c", 0.25, 0.25, 0], ["C", "8f", 0.0821, 0.2464, 0.5001]], "relaxed_in": "r²SCAN", "starting_structure": "a calculated one from the Open Quantum Materials Database"}, "ground_state": {"method": "r²SCAN", "program": "our DFT code", "energy_above_hull_meV_per_atom": 2, "magnetic_order": "none"}, "run_times": {"this_property": ["Our DFT code, r²SCAN single point with Bader charges (24 atoms, 243 k-points): 20 s on 16 vCPUs (AMD EPYC)."]}}